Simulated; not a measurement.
{"formula": "VMoAs2", "space_group": "Pmc2_1", "property": "electric field gradients and quadrupole couplings", "method": {"name": "r²SCAN", "program": "dft", "known_error": "In our tests on 74 crystals, none a known magnet or with a U, 83 quadrupole couplings lay typically 10% from the measured ones, but small ones can be far off, and in four salts with nearly degenerate d orbitals Fe's Mössbauer splittings were mostly 1.6 to 3 times too large."}, "notes": ["The gradients are for atoms at rest. Vzz is the tensor's principal value of largest size. A coupling is the size of eQVzz/h, for the isotope's tabulated quadrupole moment Q (Stone, IAEA, INDC(NDS)-0833, 2021). A site's number counts its element's sites in the structure's order.", "The gradients are those of the magnetic state, whose order, uneven filling of the orbitals or slight distortion can give a site a gradient or an asymmetry that the structure's symmetry forbids. Where it makes a site's atoms differ, the largest is given. An NQR line leaves out the hyperfine field of that order, which would split it.", "The remaining notes are on the crystal's structure and ground state.", "r²SCAN can give a metal moments that are too large, or that the real one lacks, and can choose the wrong order."], "caution": "Some of these results are doubtful; see the notes after them.", "structure": {"cell": {"a": 3.389, "b": 6.376, "c": 5.915}, "sites": [["V", "2a", 0, 0.0602, 0], ["Mo", "2b", 0.5, 0.4389, 0.0154], ["As", "2a", 0, 0.3171, 0.3104], ["As", "2b", 0.5, 0.1766, 0.7022]], "relaxed_in": "r²SCAN", "starting_structure": "a calculated one from the Materials Project"}, "values": {"sites": {"V": {"Vzz_1e21_V_per_m2": -1.71, "asymmetry": 0.69, "isotope": "51V", "quadrupole_coupling_size_MHz": 2.15, "highest_NQR_line_MHz": 0.438}, "Mo": {"Vzz_1e21_V_per_m2": 5.95, "asymmetry": 0.29, "isotope": "95Mo", "quadrupole_coupling_size_MHz": 3.16, "highest_NQR_line_MHz": 0.934}, "As1": {"Vzz_1e21_V_per_m2": -7.09, "asymmetry": 0.33, "Vzz_axis": "at 21° to its shortest bond (to V)", "isotope": "75As", "quadrupole_coupling_size_MHz": 53.3, "highest_NQR_line_MHz": 27.1}, "As2": {"Vzz_1e21_V_per_m2": -8.98, "asymmetry": 0.61, "Vzz_axis": "at 13° to its shortest bond (to Mo)", "isotope": "75As", "quadrupole_coupling_size_MHz": 67.6, "highest_NQR_line_MHz": 35.8}}}, "ground_state": {"method": "r²SCAN", "program": "dft", "energy_above_hull_meV_per_atom": 36, "magnetic_order": "antiferromagnetic"}, "notes_on_the_results": {"notes": ["By Löwdin's projections, As1's p orbital along the axis of Vzz holds 1.28 electrons, and the two across it 1.16 each on average; As2's p orbital along the axis of Vzz holds 1.31 electrons, and the two across it 1.20 each on average. These counts move charge from anions to cations, so they compare only between sites with like neighbours, and to about 0.03 electron. In our tests an imbalance of under 0.2 electron followed the gradient poorly.", "At V and Mo, a coarser mesh of k-points may change the gradient by up to a quarter, or by 0.04 × 10²¹ V/m² where it is small."]}, "run_times": {"this_property": ["r²SCAN single point with electric field gradients, 2 runs (16 atoms, spin-polarised): 1.8 min (336 k-points) and 3.5 min (720 k-points) on 16 vCPUs (AMD EPYC).", "r²SCAN single point (16 atoms, 336 k-points, spin-polarised): 1.8 min on 16 vCPUs (AMD EPYC).", "Together these used 1.9 vCPU-hours."]}}